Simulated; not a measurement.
{"formula": "CaCuSF", "space_group": "P4/nmm", "property": "self-trapping of a carrier as a small polaron", "of": {"carrier": "electron"}, "method": {"name": "r²SCAN supercell at one k-point, searched from several distortions in PBEsol, with the carrier's self-interaction avoided by taking its energy from an orbital of the distorted, neutral cell and its forces from a run with a twentieth of it, and corrected for the cell's size", "program": "VASP 6.6.1, with our DFT code for the permittivities, and pydefect 0.10.1 for the correction", "known_error": "In 34 cases in oxides and halides, of which only three were free holes, it agreed with measurement on whether a carrier traps itself."}, "notes": ["A starting distortion around a single atom was calculated for Ca and Cu, and for no other element.", "The remaining notes are on the crystal's structure and ground state.", "r²SCAN puts Cu's and Ag's filled d levels too high, so such a compound's gap is typically 0.6 to 1.1 eV too narrow, and can close."], "structure": {"origin_choice": 2, "cell": {"a": 3.784, "c": 8.382}, "sites": [["Ca", "2c", 0.25, 0.25, 0.3402], ["Cu", "2a", 0.75, 0.25, 0], ["S", "2c", 0.25, 0.25, 0.8247], ["F", "2b", 0.75, 0.25, 0.5]], "relaxed_in": "r²SCAN", "starting_structure": "a calculated one, made by putting other elements into a structure from the Materials Project or the Crystallography Open Database and relaxing it with the learned potential PET-OMat"}, "values": {"trapping_energy_eV": 0.0}, "ground_state": {"method": "r²SCAN", "program": "our DFT code", "energy_above_hull_meV_per_atom": 3, "magnetic_order": "none"}, "notes_on_the_results": {"notes": ["The supercell has 64 atoms, and its images lie 10.7 Å apart. In that cell, at one mean-value k-point, away from Γ, VASP relaxed three starting distortions with PBEsol, in which none bound the electron, and then the likeliest of them with r²SCAN. In r²SCAN, at that k-point, the undistorted cell's lowest empty orbital is 52% on S, 25% on Cu and 19% on Ca, counting only what lies within spheres about the atoms, which would miss much of it if it is s-like. The electron's level is the energy of the lowest empty orbital of the distorted, neutral cell.", "A localised electron is only metastable, and costs 0.28 eV more than a free one at the conduction-band bottom. So the trapping energy is given as 0. Its level lies 0.53 eV below that edge, and the distortion costs 0.81 eV.", "16% of its orbital is on one Cu, with 16% on another Cu and 27% in all on two S nearby. The first Cu's 4 bonds to S, of 2.38 to 2.42 Å, lengthen by between 0.07 and 0.18 Å.", "These energies already include pydefect's correction for the cell's small size, mostly for the ions' polarisation beyond it. It lowers the electron's energy by 0.22 eV and deepens its level by 0.45 eV, but those parts depend on the supercell, and only the totals belong to the crystal. The correction uses a high-frequency permittivity of 4.2 to 5.6 by axis, and a static permittivity of 12.2 to 14.8 by axis."]}, "run_times": {"this_property": ["Our DFT code, r²SCAN single point (8 atoms, 72 k-points): 7 s on 4 vCPUs (AMD EPYC).", "Our DFT code, r²SCAN DFPT Γ-point phonons, permittivity and Born charges with their ground state (8 atoms, 128 k-points, further k-points of its own for the field's response): 27 s on 16 vCPUs (AMD EPYC).", "pydefect, finite-size charge corrections: 2 s on 4 vCPUs (AMD EPYC)."]}}